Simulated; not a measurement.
{"formula": "Rh3Bi2S2", "space_group": "R-3m", "property": "electric field gradients and quadrupole couplings", "method": {"name": "r²SCAN", "program": "dft", "known_error": "In our tests on 74 crystals, none a known magnet or with a U, 83 quadrupole couplings lay typically 10% from the measured ones, but small ones can be far off, and in four salts with nearly degenerate d orbitals Fe's Mössbauer splittings were mostly 1.6 to 3 times too large."}, "notes": ["The gradients are for atoms at rest. Vzz is the tensor's principal value of largest size. A coupling is the size of eQVzz/h, for the isotope's tabulated quadrupole moment Q (Stone, IAEA, INDC(NDS)-0833, 2021, and for Bi arXiv:2503.19488). A site's number counts its element's sites in the structure's order. The gradients are calculated with harder PAW data than usual, which can change the gradients at elements other than Bi by about a tenth.", "Spin–orbit coupling is left out, which can move the gradients at and beside Bi. In our tests it moved some heavy elements' by next to nothing, and Bi's in Bi₂Se₃ by over half.", "The gradients are those of the magnetic state, whose order, uneven filling of the orbitals or slight distortion can give a site a gradient or an asymmetry that the structure's symmetry forbids. Where it makes a site's atoms differ, the largest is given. An NQR line leaves out the hyperfine field of that order, which would split it."], "caution": "Some of these results are doubtful; see the notes after them.", "structure": {"cell": {"a": 5.904, "c": 13.429}, "sites": [["Rh", "9d", 0.5, 0, 0.5], ["Bi", "3a", 0, 0, 0], ["Bi", "3b", 0, 0, 0.5], ["S", "6c", 0, 0, 0.2834]], "relaxed_in": "r²SCAN", "starting_structure": "a calculated one from the Alexandria database"}, "values": {"sites": {"Rh": {"Vzz_1e21_V_per_m2": -5.76, "asymmetry": 0.57}, "Bi1": {"Vzz_1e21_V_per_m2": -52.2, "asymmetry": 0.0, "Vzz_axis": "along c", "isotope": "209Bi", "quadrupole_coupling_size_MHz": 532, "highest_NQR_line_MHz": 88.7}, "Bi2": {"Vzz_1e21_V_per_m2": 84.3, "asymmetry": 0.0, "Vzz_axis": "along c (towards a neighbouring S)", "isotope": "209Bi", "quadrupole_coupling_size_MHz": 860, "highest_NQR_line_MHz": 143}, "S": {"Vzz_1e21_V_per_m2": -0.34, "asymmetry": 0.0, "isotope": "33S", "quadrupole_coupling_size_MHz": 0.571, "highest_NQR_line_MHz": 0.285}}}, "ground_state": {"method": "r²SCAN", "program": "dft", "energy_above_hull_meV_per_atom": 56, "magnetic_order": "antiferromagnetic", "kind_of_order_is_decided_in_this_method": false}, "notes_on_the_results": {"notes": ["By Löwdin's projections, Bi1's p orbital along the axis of Vzz holds 1.10 electrons, and the two across it 0.90 each on average; Bi2's p orbital along the axis of Vzz holds 0.68 electrons, and the two across it 1.03 each on average. These counts move charge from anions to cations, so they compare only between sites with like neighbours, and to about 0.03 electron. In our tests such counts followed large changes of a gradient, but not always those of about 10%.", "At Rh and S, a coarser mesh of k-points may change the gradient by up to a quarter, or by 0.04 × 10²¹ V/m² where it is small.", "The remaining notes are on the crystal's structure and ground state.", "Another structure of this formula, one from the Materials Project in space group C2/m, lies 45 meV per atom below the crystal.", "The magnetic order is undecided, since the lowest states are too close to rank with confidence. DFT often gives a metal weak moments that the real one lacks, so this one's may not be real."]}, "run_times": {"this_property": ["r²SCAN single point with electric field gradients, 2 runs (14 atoms, spin-polarised, 800 eV cutoff): 72 s (392 k-points) and 1.9 min (864 k-points) on 16 vCPUs (Intel Xeon).", "r²SCAN single point (14 atoms, 392 k-points, spin-polarised): 49 s on 16 vCPUs (Intel Xeon).", "Together these used 63 vCPU-minutes."]}}